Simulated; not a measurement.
{"material": "amorphous B₀.₈Ba₀.₂O₁.₄ on monolayer WSe₂", "family": "amorphous insulators on monolayer channels", "design": {"channel": "WSe2", "host": "B", "guest": "Ba", "share": 0.2, "nitrogen": 0}, "what": "one periodic stack of amorphous B₀.₈Ba₀.₂O₁.₄ and monolayer WSe₂, with two interfaces", "formula": "Ba12W12B48H8O88Se24", "method": "A stack is periodic, with one perfect trigonal prismatic sheet of 12 formula units between the two faces of a film of the insulator. The film was melted and quenched alone by the learned potential PET-MAD, with every mass set to 25 u, and four hydrogens on each face, which extra anions balance (two H₂O in an oxide). Restraints kept it within 21 Å, the anions apart, and each hydrogen on an anion near its face. That potential, with D3's dispersion, laid the sheet on the film and set the stack's height. Then r²SCAN+rVV10 relaxed its atoms for up to about eight steps at Γ, and r²SCAN at one other k-point lined up the sheet and the film's middle by the potentials at their atoms. The insulator's edges are medians over 6 cells of the glass alone, which PET-MAD quenched and r²SCAN relaxed. They are from PBE0 with 1/ε∞ of exact exchange, in one snapshot of PET-MAD's zero-point and 300 K vibrations. The sheet is cut from the 2H crystal, as r²SCAN+rVV10 relaxes that. Its edges are the free sheet's in HSE06, each moved as spin–orbit coupling moves r²SCAN's. The code is our DFT code, but for the crystal, the spin–orbit shifts and the glass's ε∞, which are VASP's.", "check_against_measurements": {"summary": "This method failed its check, against 20 barriers for holes by photoemission on MoS₂ and WS₂ of one or more layers. A change of insulator was 1.31 eV off (root mean square), where 0.5 was allowed and predicting no change gives 1.28. The values were 1.0 eV off, and the worst, one each of TiO₂ and ZnO, 2.5 eV. Three changes of channel on silica were 0.95 eV off, against 0.57. Six conduction edges by internal photoemission were from 0.4 eV too low to 1.4 eV too high. These figures are from before hydrogen was tethered to the anions in the melt. The channel's gap, which the barrier for electrons subtracts, is unchecked, as are the density, the permittivity and the bonds.", "properties": {}}, "caveats": ["The barriers rest on the dipoles of the film's faces, which the potential and the assumed amount of hydrogen set, and the standard errors leave that out. The potential feels no long-range field, and nothing keeps a film unpolarised. So a stack's barriers are for the film's middle, between faces whose own can differ by 2 eV. An insulator that is grown on a sheet may meet it quite differently, and its screening of the sheet's gap isn't included.", "A stack has a gap if r²SCAN gives it over 0.3 eV at its one k-point. The others are averaged in, and the mean is unsound if they are the majority.", "By our own rule, a cell is partly crystallised if its cations' strongest Bragg peak is over half a perfect crystal's. Glassy ones have 0.15 to 0.4 of it, and some lie between.", "The hybrid's gaps of these glasses can miss those of real films by about 2 eV either way. Silica's is 9.9 eV against a measured 8.9 (Afanas'ev and Stesmans, 2000).", "The quick quench leaves defects in some films, such as molecules of water, or silicon with under four anions."], "this_stack": {"electron_barrier_ev": 2.755, "hole_barrier_ev": 3.869, "r2scan_gap_at_one_k_point_ev": 2.244}, "mean_of_all_stacks": {"electron_barrier_ev": 2.662, "hole_barrier_ev": 3.962, "percent_with_a_gap": 100.0}, "partly_crystallised": false, "strongest_bragg_peak_of_the_cations": 0.127, "closest_pair_across_without_hydrogen": {"atoms": "Se–O", "angstrom": 2.92}, "hydrogens_on_no_anion": 0, "oxygens_with_two_or_more_hydrogens": 1, "quench_ps": 15.0, "structure_from_learned_potential": {"lattice_angstrom": [[11.424, 0.0, 0.0], [-5.712, 9.894, 0.0], [0.0, 0.0, 28.277]], "sites_fractional": [["W", 0.1696, 0.6559, 0.0505], ["Se", 0.8371, 0.3235, 0.9919], ["Se", 0.838, 0.3241, 0.1089], ["W", 0.3359, 0.9888, 0.0513], ["Se", 0.0036, 0.6561, 0.9916], ["Se", 0.0035, 0.6559, 0.1096], ["W", 0.1702, 0.1562, 0.0507], ["Se", 0.8372, 0.8227, 0.9919], ["Se", 0.8372, 0.8235, 0.1099], ["W", 0.3373, 0.4905, 0.0504], ["Se", 0.0039, 0.156, 0.9915], ["Se", 0.0042, 0.1563, 0.1093], ["W", 0.504, 0.8232, 0.051], ["Se", 0.1696, 0.4895, 0.9916], ["Se", 0.1706, 0.4891, 0.1089], ["W", 0.504, 0.3247, 0.0512], ["Se", 0.1702, 0.989, 0.9922], ["Se", 0.1695, 0.9898, 0.1099], ["W", 0.6703, 0.6569, 0.0509], ["Se", 0.3376, 0.3233, 0.9919], ["Se", 0.3364, 0.3242, 0.1094], ["W", 0.8376, 0.9898, 0.0508], ["Se", 0.5041, 0.6574, 0.9918], ["Se", 0.5035, 0.6565, 0.1097], ["W", 0.671, 0.1563, 0.0508], ["Se", 0.3368, 0.8233, 0.9922], ["Se", 0.3361, 0.8216, 0.1099], ["W", 0.8371, 0.4908, 0.0506], ["Se", 0.5031, 0.1569, 0.993], ["Se", 0.5042, 0.1563, 0.1092], ["W", 0.0033, 0.8225, 0.0509], ["Se", 0.6702, 0.4902, 0.992], ["Se", 0.6709, 0.4908, 0.1099], ["W", 0.004, 0.3224, 0.0504], ["Se", 0.6704, 0.99, 0.9919], ["Se", 0.6713, 0.9901, 0.1099], ["O", 0.7734, 0.9944, 0.5814], ["O", 0.5431, 0.569, 0.319], ["O", 0.4369, 0.3316, 0.7685], ["O", 0.5444, 0.325, 0.841], ["O", 0.8352, 0.0661, 0.434], ["B", 0.4543, 0.2515, 0.3816], ["O", 0.3605, 0.4217, 0.6408], ["B", 0.532, 0.0054, 0.5902], ["O", 0.3085, 0.3895, 0.7201], ["O", 0.5441, 0.1279, 0.8852], ["Ba", 0.6083, 0.1158, 0.2294], ["B", 0.0074, 0.3213, 0.475], ["B", 0.9831, 0.7669, 0.8615], ["O", 0.9694, 0.4686, 0.8946], ["O", 0.9454, 0.05, 0.236], ["O", 0.516, 0.7258, 0.7259], ["B", 0.7133, 0.489, 0.5077], ["O", 0.9114, 0.9275, 0.4746], ["B", 0.0557, 0.6749, 0.73], ["O", 0.8826, 0.1327, 0.8188], ["O", 0.6884, 0.1855, 0.3188], ["O", 0.4825, 0.6484, 0.2501], ["Ba", 0.2891, 0.7137, 0.2538], ["O", 0.6925, 0.3622, 0.5328], ["O", 0.1081, 0.3238, 0.4554], ["O", 0.7842, 0.2646, 0.8658], ["O", 0.2772, 0.2758, 0.2304], ["O", 0.195, 0.1982, 0.7708], ["Ba", 0.3659, 0.4631, 0.4834], ["B", 0.5881, 0.7805, 0.2431], ["O", 0.9518, 0.2507, 0.2063], ["B", 0.3011, 0.971, 0.6136], ["B", 0.8546, 0.0705, 0.3869], ["O", 0.1056, 0.9696, 0.7963], ["O", 0.8864, 0.4413, 0.5893], ["O", 0.0537, 0.751, 0.7678], ["B", 0.6707, 0.4389, 0.8401], ["O", 0.7112, 0.5311, 0.8041], ["O", 0.9209, 0.5606, 0.3601], ["B", 0.8456, 0.406, 0.8806], ["B", 0.2599, 0.3469, 0.6734], ["O", 0.5352, 0.249, 0.3465], ["B", 0.0303, 0.5719, 0.3464], ["O", 0.8357, 0.2155, 0.6049], ["B", 0.229, 0.1036, 0.3449], ["O", 0.0924, 0.2722, 0.2728], ["O", 0.7575, 0.4578, 0.8767], ["O", 0.6374, 0.5415, 0.3888], ["O", 0.1374, 0.5762, 0.3322], ["O", 0.305, 0.6449, 0.4663], ["O", 0.3198, 0.9367, 0.6595], ["B", 0.8994, 0.4839, 0.6908], ["Ba", 0.9725, 0.2432, 0.7296], ["O", 0.7226, 0.4852, 0.4562], ["B", 0.963, 0.1778, 0.2489], ["O", 0.3572, 0.8022, 0.7559], ["O", 0.7194, 0.8032, 0.2469], ["B", 0.4368, 0.7642, 0.7406], ["B", 0.4541, 0.249, 0.8033], ["B", 0.6256, 0.4499, 0.4226], ["Ba", 0.3429, 0.88, 0.8439], ["Ba", 0.9328, 0.7187, 0.6135], ["O", 0.8431, 0.853, 0.6607], ["O", 0.5124, 0.1699, 0.778], ["O", 0.9879, 0.651, 0.2405], ["B", 0.6653, 0.1479, 0.8685], ["B", 0.6904, 0.9664, 0.5441], ["B", 0.223, 0.8791, 0.6921], ["Ba", 0.6153, 0.5744, 0.6959], ["B", 0.1188, 0.8897, 0.7633], ["O", 0.6584, 0.0304, 0.8514], ["O", 0.3131, 0.4483, 0.285], ["O", 0.8247, 0.5366, 0.6788], ["B", 0.5187, 0.5314, 0.3657], ["O", 0.8651, 0.1826, 0.3633], ["B", 0.2093, 0.1039, 0.797], ["B", 0.5918, 0.5512, 0.5676], ["Ba", 0.6522, 0.1585, 0.4751], ["O", 0.2451, 0.3357, 0.5654], ["O", 0.4607, 0.2492, 0.2079], ["B", 0.9589, 0.3689, 0.2123], ["B", 0.9702, 0.5361, 0.2263], ["O", 0.2279, 0.6454, 0.8911], ["O", 0.572, 0.9723, 0.5474], ["Ba", 0.055, 0.1027, 0.5908], ["B", 0.6276, 0.2022, 0.7601], ["O", 0.7188, 0.9478, 0.499], ["O", 0.4601, 0.5328, 0.57], ["O", 0.8555, 0.5711, 0.5284], ["B", 0.3476, 0.4237, 0.5916], ["O", 0.414, 0.0082, 0.5851], ["O", 0.4742, 0.7484, 0.8478], ["O", 0.9655, 0.8386, 0.3518], ["O", 0.8277, 0.9564, 0.7335], ["O", 0.5057, 0.4486, 0.248], ["B", 0.7486, 0.6674, 0.8152], ["Ba", 0.9377, 0.7367, 0.4379], ["B", 0.7806, 0.8667, 0.77], ["O", 0.7282, 0.9003, 0.8091], ["B", 0.4164, 0.3293, 0.2292], ["B", 0.2255, 0.3323, 0.2609], ["O", 0.167, 0.7526, 0.445], ["O", 0.9077, 0.3194, 0.4938], ["B", 0.5996, 0.1736, 0.356], ["O", 0.8186, 0.053, 0.6634], ["B", 0.8698, 0.3389, 0.6203], ["O", 0.4059, 0.4895, 0.3895], ["O", 0.6158, 0.0373, 0.6276], ["B", 0.2378, 0.7008, 0.456], ["O", 0.8461, 0.1574, 0.2781], ["O", 0.2775, 0.0576, 0.3109], ["O", 0.62, 0.5311, 0.5205], ["O", 0.3172, 0.1947, 0.3781], ["O", 0.8638, 0.9727, 0.3625], ["B", 0.9762, 0.9584, 0.3536], ["B", 0.5663, 0.7221, 0.8415], ["O", 0.0979, 0.8052, 0.8774], ["O", 0.1249, 0.7429, 0.6893], ["B", 0.825, 0.9438, 0.6829], ["O", 0.6327, 0.6588, 0.8425], ["B", 0.4622, 0.5301, 0.2759], ["O", 0.3245, 0.1387, 0.821], ["O", 0.1144, 0.9394, 0.2518], ["O", 0.3341, 0.958, 0.2483], ["O", 0.0995, 0.0816, 0.3498], ["O", 0.6737, 0.5823, 0.6037], ["Ba", 0.8016, 0.6497, 0.2962], ["B", 0.757, 0.023, 0.8262], ["B", 0.3144, 0.3073, 0.7538], ["B", 0.8181, 0.4492, 0.5516], ["O", 0.8569, 0.3997, 0.2246], ["O", 0.9913, 0.5372, 0.7296], ["O", 0.776, 0.7461, 0.7716], ["O", 0.2107, 0.9541, 0.7279], ["O", 0.1354, 0.2499, 0.6648], ["Ba", 0.1599, 0.3635, 0.3643], ["B", 0.7569, 0.0723, 0.6212], ["B", 0.8029, 0.1736, 0.3201], ["O", 0.0712, 0.5013, 0.2116], ["O", 0.5545, 0.8746, 0.2337], ["B", 0.8293, 0.9745, 0.4699], ["O", 0.8657, 0.7379, 0.8478], ["O", 0.9063, 0.3797, 0.6668], ["O", 0.5773, 0.0998, 0.3935], ["O", 0.5132, 0.3208, 0.4235], ["O", 0.7392, 0.2289, 0.7453], ["B", 0.2443, 0.9832, 0.269], ["O", 0.185, 0.9627, 0.6002], ["H", 0.0219, 0.0368, 0.2409], ["H", 0.0876, 0.8657, 0.2297], ["H", 0.3837, 0.1694, 0.1951], ["H", 0.7918, 0.8978, 0.242], ["H", 0.5364, 0.2096, 0.8801], ["H", 0.8857, 0.2093, 0.8356], ["H", 0.1293, 0.576, 0.8913], ["H", 0.2789, 0.6032, 0.8814]]}, "structure_after_r2scan": {"lattice_angstrom": [[11.424, 0.0, 0.0], [-5.712, 9.894, 0.0], [0.0, 0.0, 28.277]], "sites_fractional": [["W", 0.1285, 0.6069, 0.0497], ["Se", 0.7951, 0.2734, 0.9913], ["Se", 0.7967, 0.2748, 0.1089], ["W", 0.2955, 0.9409, 0.0509], ["Se", 0.9626, 0.6087, 0.9907], ["Se", 0.9629, 0.6073, 0.1093], ["W", 0.1294, 0.1078, 0.0504], ["Se", 0.7969, 0.7745, 0.9911], ["Se", 0.796, 0.7747, 0.1094], ["W", 0.2965, 0.4417, 0.05], ["Se", 0.9633, 0.1076, 0.9908], ["Se", 0.9629, 0.1081, 0.1094], ["W", 0.4634, 0.7746, 0.0503], ["Se", 0.1294, 0.4408, 0.9906], ["Se", 0.1297, 0.4407, 0.1086], ["W", 0.4636, 0.2754, 0.0506], ["Se", 0.1296, 0.941, 0.9915], ["Se", 0.1289, 0.9414, 0.1099], ["W", 0.6297, 0.6079, 0.0502], ["Se", 0.2966, 0.2744, 0.9913], ["Se", 0.2962, 0.2753, 0.1093], ["W", 0.7967, 0.9415, 0.0501], ["Se", 0.4632, 0.6083, 0.991], ["Se", 0.463, 0.6077, 0.1094], ["W", 0.6291, 0.1068, 0.0504], ["Se", 0.2964, 0.7753, 0.9914], ["Se", 0.2954, 0.7729, 0.1094], ["W", 0.7966, 0.4419, 0.0499], ["Se", 0.462, 0.1076, 0.9919], ["Se", 0.4629, 0.1078, 0.1096], ["W", 0.9631, 0.7744, 0.0506], ["Se", 0.6296, 0.4411, 0.9909], ["Se", 0.6307, 0.4423, 0.1094], ["W", 0.9633, 0.2741, 0.0498], ["Se", 0.6295, 0.9413, 0.991], ["Se", 0.6302, 0.9407, 0.1095], ["O", 0.7653, 0.9987, 0.5805], ["O", 0.5667, 0.5949, 0.3174], ["O", 0.4385, 0.3435, 0.7635], ["O", 0.5745, 0.3157, 0.824], ["O", 0.8411, 0.0838, 0.4348], ["B", 0.482, 0.2805, 0.3907], ["O", 0.3557, 0.4222, 0.6389], ["B", 0.5274, 0.0148, 0.5886], ["O", 0.292, 0.3845, 0.718], ["O", 0.544, 0.1091, 0.8779], ["Ba", 0.635, 0.1547, 0.2277], ["B", 0.0214, 0.3249, 0.4732], ["B", 0.9657, 0.7505, 0.8585], ["O", 0.9499, 0.4498, 0.908], ["O", 0.9672, 0.0848, 0.2446], ["O", 0.5195, 0.7325, 0.729], ["B", 0.7367, 0.5219, 0.5081], ["O", 0.9278, 0.962, 0.4814], ["B", 0.0517, 0.65, 0.7324], ["O", 0.9117, 0.144, 0.8269], ["O", 0.7049, 0.2266, 0.3197], ["O", 0.5056, 0.6858, 0.2517], ["Ba", 0.3124, 0.7517, 0.2481], ["O", 0.712, 0.3874, 0.5284], ["O", 0.1153, 0.313, 0.4542], ["O", 0.7853, 0.2571, 0.8676], ["O", 0.2881, 0.2952, 0.2377], ["O", 0.2013, 0.1828, 0.764], ["Ba", 0.3741, 0.4409, 0.4802], ["B", 0.611, 0.8182, 0.2461], ["O", 0.9758, 0.2824, 0.2098], ["B", 0.2905, 0.9631, 0.6098], ["B", 0.8727, 0.1059, 0.3882], ["O", 0.1294, 0.96, 0.7933], ["O", 0.8869, 0.4508, 0.5918], ["O", 0.0589, 0.7354, 0.7682], ["B", 0.6929, 0.4377, 0.825], ["O", 0.7213, 0.5349, 0.7913], ["O", 0.9635, 0.6193, 0.3663], ["B", 0.8436, 0.3962, 0.881], ["B", 0.2486, 0.3486, 0.6698], ["O", 0.557, 0.2944, 0.3509], ["B", 0.0708, 0.6356, 0.3482], ["O", 0.8257, 0.2206, 0.6012], ["B", 0.2594, 0.1308, 0.3571], ["O", 0.111, 0.3102, 0.2786], ["O", 0.7845, 0.4653, 0.8604], ["O", 0.6621, 0.5689, 0.3871], ["O", 0.1763, 0.642, 0.3313], ["O", 0.2912, 0.6062, 0.4442], ["O", 0.2949, 0.8918, 0.6498], ["B", 0.8814, 0.4724, 0.6939], ["Ba", 0.9744, 0.2463, 0.7321], ["O", 0.7588, 0.5397, 0.4571], ["B", 0.9839, 0.2143, 0.2541], ["O", 0.3684, 0.8157, 0.7613], ["O", 0.7422, 0.8425, 0.2523], ["B", 0.4447, 0.7751, 0.7447], ["B", 0.4717, 0.2524, 0.7886], ["B", 0.6591, 0.4901, 0.424], ["Ba", 0.3255, 0.85, 0.8507], ["Ba", 0.9348, 0.7244, 0.619], ["O", 0.8752, 0.8918, 0.6528], ["O", 0.5198, 0.1919, 0.7503], ["O", 0.9929, 0.6735, 0.2438], ["B", 0.6726, 0.1353, 0.8672], ["B", 0.6854, 0.975, 0.5427], ["B", 0.2127, 0.8442, 0.6871], ["Ba", 0.6003, 0.5635, 0.6985], ["B", 0.126, 0.8731, 0.7598], ["O", 0.6808, 0.0231, 0.8547], ["O", 0.3334, 0.4858, 0.2854], ["O", 0.8195, 0.5387, 0.6829], ["B", 0.5399, 0.5427, 0.3622], ["O", 0.8722, 0.2167, 0.3679], ["B", 0.2289, 0.0952, 0.7893], ["B", 0.5969, 0.5623, 0.5684], ["Ba", 0.6664, 0.1756, 0.4742], ["O", 0.2501, 0.332, 0.5623], ["O", 0.4704, 0.2687, 0.2127], ["B", 0.9787, 0.3994, 0.2137], ["B", 0.9809, 0.5623, 0.2277], ["O", 0.1853, 0.597, 0.8763], ["O", 0.568, 0.9832, 0.5454], ["Ba", 0.0458, 0.0994, 0.587], ["B", 0.624, 0.1783, 0.7538], ["O", 0.717, 0.9594, 0.4974], ["O", 0.4606, 0.5315, 0.5676], ["O", 0.8731, 0.5969, 0.533], ["B", 0.3483, 0.4225, 0.5894], ["O", 0.4114, 0.0215, 0.5845], ["O", 0.4692, 0.7277, 0.8571], ["O", 0.9986, 0.8859, 0.3666], ["O", 0.841, 0.9676, 0.7289], ["O", 0.5169, 0.4794, 0.2442], ["B", 0.7492, 0.6667, 0.8053], ["Ba", 0.9889, 0.7829, 0.448], ["B", 0.7952, 0.8771, 0.7654], ["O", 0.7625, 0.9146, 0.8072], ["B", 0.4272, 0.3522, 0.2318], ["B", 0.243, 0.3637, 0.2655], ["O", 0.2084, 0.7719, 0.4535], ["O", 0.928, 0.338, 0.4907], ["B", 0.6147, 0.2116, 0.3563], ["O", 0.8123, 0.0644, 0.6622], ["B", 0.8574, 0.3392, 0.6206], ["O", 0.4224, 0.4773, 0.3841], ["O", 0.6092, 0.0441, 0.6264], ["B", 0.2522, 0.6913, 0.4495], ["O", 0.8656, 0.1973, 0.282], ["O", 0.3029, 0.0841, 0.3215], ["O", 0.6363, 0.5541, 0.5215], ["O", 0.3458, 0.1987, 0.3947], ["O", 0.899, 0.0238, 0.3613], ["B", 0.0115, 0.0068, 0.3624], ["B", 0.5513, 0.6953, 0.8424], ["O", 0.0746, 0.7805, 0.8779], ["O", 0.1257, 0.7056, 0.6914], ["B", 0.838, 0.964, 0.6783], ["O", 0.6215, 0.6428, 0.8295], ["B", 0.4823, 0.5622, 0.2745], ["O", 0.3511, 0.1362, 0.8087], ["O", 0.1255, 0.9533, 0.2677], ["O", 0.3519, 0.9984, 0.2524], ["O", 0.1368, 0.1268, 0.3596], ["O", 0.6724, 0.5919, 0.6062], ["Ba", 0.8394, 0.7114, 0.3035], ["B", 0.786, 0.0297, 0.829], ["B", 0.3114, 0.3038, 0.749], ["B", 0.8302, 0.4689, 0.5525], ["O", 0.8711, 0.4248, 0.2226], ["O", 0.9724, 0.5119, 0.7333], ["O", 0.7792, 0.7508, 0.763], ["O", 0.1985, 0.9272, 0.719], ["O", 0.123, 0.2592, 0.6596], ["Ba", 0.1845, 0.4241, 0.3664], ["B", 0.7506, 0.0791, 0.6198], ["B", 0.8176, 0.2115, 0.3231], ["O", 0.0874, 0.5334, 0.2145], ["O", 0.5783, 0.9129, 0.2358], ["B", 0.837, 0.996, 0.4719], ["O", 0.8568, 0.7365, 0.8407], ["O", 0.8741, 0.3624, 0.6688], ["O", 0.5865, 0.1313, 0.3927], ["O", 0.5512, 0.3585, 0.4304], ["O", 0.7269, 0.1698, 0.7585], ["B", 0.2634, 0.012, 0.2791], ["O", 0.1784, 0.964, 0.5975], ["H", 0.047, 0.077, 0.2482], ["H", 0.1041, 0.8908, 0.2416], ["H", 0.3937, 0.1783, 0.2086], ["H", 0.8139, 0.9375, 0.2476], ["H", 0.5381, 0.1901, 0.872], ["H", 0.9069, 0.2133, 0.8458], ["H", 0.0901, 0.5382, 0.8899], ["H", 0.2364, 0.5528, 0.8824]]}, "definitions": "The barrier for holes is the channel's valence edge less the insulator's, and that for electrons is the insulator's conduction edge less the channel's. By our own rule, the glass's valence edge passes over one filled level for every 20 anions, which in oxides usually puts it 0.2 to 0.7 eV under the highest, and with nitrogen can put it further. Its conduction edge passes over up to as many empty levels that are spread over fewer than ten atoms.", "run_times": ["r²SCAN and HSE06 on the channel in our DFT code, 2 runs (3 to 12 atoms): 24 to 45 s each on 16 vCPUs (AMD EPYC, Intel Xeon).", "melt, quench and vibrations of the glass with PET-MAD, 6 runs (120 atoms): 1,248 to 2,331 s each on 4 vCPUs (AMD EPYC, Intel Xeon).", "r²SCAN relaxation of the glass in our DFT code, 6 runs (120 atoms): 449 to 1,392 s each on 16 vCPUs (AMD EPYC, Intel Xeon).", "levels of the glass in our DFT code, once with HSE06 and twice with dielectric-dependent PBE0, 6 runs (120 atoms): 232 to 1,377 s each on 16 vCPUs (AMD EPYC, Intel Xeon).", "melt and quench of the film with PET-MAD, 16 runs (156 atoms): 1,257 to 3,129 s each on 4 vCPUs (AMD EPYC, Intel Xeon).", "relaxation of the sheet on the film with PET-MAD and D3, 16 runs (192 atoms): 306 to 1,503 s each on 4 vCPUs (AMD EPYC, Intel Xeon).", "r²SCAN+rVV10 relaxation of the stack in our DFT code, 16 runs (192 atoms): 70 to 248 s each on 16 vCPUs (AMD EPYC, Intel Xeon)."]}